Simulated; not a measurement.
{"formula": "V3GeN", "space_group": "Cmcm", "property": "phonon spectrum", "method": {"name": "harmonic phonons by finite displacements in r²SCAN", "program": "Our DFT code for the forces and phonopy 4.13 for the interpolation, with our own scripts for the force constants and sums", "known_error": "In our tests of r²SCAN, 11 of 136 crystals with a measured structure had an imaginary mode, and in 7 crystals whose lowest mode was at 20i to 73i cm⁻¹, VASP's lay within 9 cm⁻¹ of it."}, "notes": ["The force constants are from frozen waves at 14 distinct wavevectors, on a superlattice that is at least 12 Å across.", "The electrons are smeared by 0.15 eV, which weakens any anomaly that comes from the Fermi surface.", "The zone's boundary is listed only where a wave doubles the cell.", "In a metal an imaginary mode can depend on the functional: in our test on a compound without moments, one of about 70i cm⁻¹ in r²SCAN was a real 75 in PBEsol.", "The k-points can move a metal's low modes far: in our tests a denser mesh raised one by half in one metal, and made a large imaginary one real in another.", "The dispersion's lines are in the reciprocal axes of the conventional cell, and run from Γ up to the wave that doubles the primitive cell. A point with * is interpolated, which is least sure for the lowest branches, and can make a real mode imaginary.", "A negative frequency is an imaginary one.", "Wavevectors q are in the reciprocal axes of the conventional cell. After ≡ comes the shortest equivalent one."], "caution": "Some of these results are doubtful; see the notes after them.", "structure": {"cell": {"a": 3.031, "b": 10.037, "c": 7.709}, "sites": [["V", "4c", 0, 0.0359, 0.25], ["V", "8f", 0, 0.3734, 0.0459], ["Ge", "4c", 0, 0.7421, 0.25], ["N", "4a", 0, 0, 0]], "relaxed_in": "r²SCAN", "starting_structure": "a calculated one from the Materials Project"}, "values": {"has_imaginary_modes": true, "most_imaginary_frequency_cm-1": -88, "most_imaginary_at": "q = (1/2, 1/2, 0)", "highest_frequency_cm-1": 669, "optical_frequencies_at_gamma_cm-1": [131, 141, 152, 168, 182, 186, 190, 207, 215, 216, 216, 217, 223, 235, 240, 265, 268, 284, 303, 319, 367, 566, 577, 592, 592, 639, 667], "frequencies_at_zone_boundary_cm-1": {"q = (1/2, 1/2, 0)": [-88, 107, 159, 167, 168, 184, 192, 198, 209, 218, 221, 223, 227, 239, 253, 263, 270, 277, 282, 283, 288, 288, 312, 361, 558, 563, 586, 592, 641, 660], "q = (1/2, 1/2, 1/2)": [46, 46, 161, 161, 179, 179, 196, 196, 210, 210, 237, 237, 246, 246, 251, 251, 278, 278, 279, 279, 287, 287, 330, 330, 562, 562, 589, 589, 651, 651], "q = (1, 0, 1/2) ≡ (0, 1, 1/2)": [69, 69, 136, 136, 147, 147, 160, 160, 197, 197, 208, 208, 223, 223, 243, 243, 256, 256, 260, 260, 302, 302, 322, 322, 564, 564, 567, 567, 657, 657], "q = (0, 0, 1/2)": [70, 70, 91, 91, 134, 134, 180, 180, 206, 206, 206, 206, 228, 228, 229, 229, 237, 237, 277, 277, 285, 285, 328, 328, 574, 574, 594, 594, 658, 658], "q = (1, 0, 0) ≡ (0, 1, 0)": [96, 105, 106, 127, 132, 139, 142, 161, 170, 194, 202, 216, 224, 231, 235, 239, 240, 250, 263, 284, 286, 302, 314, 355, 554, 561, 565, 570, 634, 669]}, "dispersion_cm-1": {"(ζ, 0, 0)": {"ζ = 0": [0, 0, 0, 131, 141, 152, 168, 182, 186, 190, 207, 215, 216, 216, 217, 223, 235, 240, 265, 268, 284, 303, 319, 367, 566, 577, 592, 592, 639, 667], "ζ = 1/2": [-61, 88, 161, 168, 172, 185, 190, 204, 204, 212, 217, 219, 223, 246, 250, 267, 270, 278, 284, 284, 287, 289, 310, 362, 562, 566, 585, 590, 639, 660], "ζ = 7/12*": [-75, 101, 155, 161, 165, 178, 195, 200, 203, 204, 224, 225, 228, 237, 263, 265, 271, 275, 282, 283, 284, 287, 307, 362, 566, 570, 592, 593, 640, 660], "ζ = 1": [96, 105, 106, 127, 132, 139, 142, 161, 170, 194, 202, 216, 224, 231, 235, 239, 240, 250, 263, 284, 286, 302, 314, 355, 554, 561, 565, 570, 634, 669]}, "(0, ζ, 0)": {"ζ = 0": [0, 0, 0, 131, 141, 152, 168, 182, 186, 190, 207, 215, 216, 216, 217, 223, 235, 240, 265, 268, 284, 303, 319, 367, 566, 577, 592, 592, 639, 667], "ζ = 1/2": [44, 76, 89, 123, 132, 153, 159, 170, 183, 190, 205, 215, 217, 221, 226, 227, 243, 251, 251, 284, 287, 302, 310, 360, 562, 573, 577, 583, 635, 668], "ζ = 1": [96, 105, 106, 127, 132, 139, 142, 161, 170, 194, 202, 216, 224, 231, 235, 239, 240, 250, 263, 284, 286, 302, 314, 355, 554, 561, 565, 570, 634, 669]}, "(0, 0, ζ)": {"ζ = 0": [0, 0, 0, 131, 141, 152, 168, 182, 186, 190, 207, 215, 216, 216, 217, 223, 235, 240, 265, 268, 284, 303, 319, 367, 566, 577, 592, 592, 639, 667], "ζ = 1/4*": [35, 47, 79, 103, 129, 162, 164, 188, 192, 195, 212, 213, 216, 221, 225, 227, 235, 239, 268, 270, 285, 295, 322, 352, 569, 577, 593, 594, 645, 665], "ζ = 1/2": [70, 70, 91, 91, 134, 134, 180, 180, 206, 206, 206, 206, 228, 228, 229, 229, 237, 237, 277, 277, 285, 285, 328, 328, 574, 574, 594, 594, 658, 658]}}, "density_of_states": {"bin_width_cm-1": 40, "percent_of_modes": [0, 3, 4, 9, 11, 19, 17, 12, 3, 0, 0, 0, 0, 1, 13, 1, 6], "percent_imaginary": 0.8}, "mean_frequency_cm-1": null, "zero_point_energy_meV_per_atom": null, "vibrational_entropy_J_per_K_mol_atoms": null, "isochoric_heat_capacity_J_per_K_mol_atoms": null}, "ground_state": {"method": "r²SCAN", "program": "our DFT code", "energy_above_hull_meV_per_atom": 15, "magnetic_order": "none"}, "notes_on_the_results": {"notes": ["The imaginary modes weren't calculated again with more k-points, although too few can make one where the bands are steep.", "There are imaginary modes at 3 of the 14 wavevectors that were calculated. The lowest calculated mode is 88i cm⁻¹ at q = (1/2, 1/2, 0). It has 74% of its kinetic energy on V and 23% on Ge. V moves furthest. So the crystal, as calculated, would distort at 0 K, unless zero-point motion prevents it. Heat can make such a structure stable, which harmonic phonons can't show.", "The sums over the modes don't count as values, since they need every mode to be real. With every imaginary mode, which is 0.8% of all, taken as a real one of the same size, the sums over the zone give a mean frequency of 294 cm⁻¹, a zero-point energy of 54.7 meV per atom, and at 298 K an entropy of 22.6 and a heat capacity of 20.7 J/(K·mol of atoms). The lowest gap in the spectrum runs from 367 to 554 cm⁻¹."]}, "run_times": {"this_property": ["Our DFT code, r²SCAN single point, 38 runs: from 37 s (10 atoms, 1,024 k-points) to 11 min (20 atoms, 512 k-points) on 4 vCPUs, summing to 2.8 h.", "Our DFT code, r²SCAN single point, 46 runs: from 25 s (10 atoms, 1,024 k-points) to 8.7 min (40 atoms, 256 k-points) on 16 vCPUs, summing to 2.6 h.", "Our DFT code, r²SCAN single point, 17 runs: from 5 s (20 atoms, 512 k-points) to 12 s (40 atoms, 256 k-points) on one H100 GPU, summing to 2.6 min.", "phonopy, phonon spectrum and thermal properties from given force constants (10 atoms): 2 s on 4 vCPUs (Intel Xeon).", "phonopy, phonon density of states from given force constants (10 atoms): 2 s on 4 vCPUs (Intel Xeon).", "phonopy, phonon dispersion from given force constants (10 atoms): 1 s on 4 vCPUs (Intel Xeon).", "Together these used 54 vCPU-hours and 2.6 min of an H100."]}}